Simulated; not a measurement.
{"formula": "Pb4TiO6", "space_group": "Cc", "property": "Seebeck coefficient against doping and temperature", "of": {"carriers": "electrons"}, "method": {"name": "Boltzmann equation at a constant relaxation time, on r²SCAN's bands with spin–orbit coupling", "program": "The DFT code and BoltzTraP2 26.3.1", "known_error": "In our only tests with gaps over 1 eV in r²SCAN, on three oxides and TiCoSb, whose gaps reach 2.2 eV, it fell short of all 14 measured coefficients, typically by a third. Our checks add no k-points between the lines that a note describes, so a value can occasionally be off by several times what they show, above all where many bands cross near an edge, as in a supercell."}, "notes": ["Each mass is that of one parabolic band with as many electrons and the same conductivity or Seebeck coefficient.", "The values without an axis are for grains of all orientations side by side. In so low a symmetry the axes are the conductivity's principal ones, which are found anew at each doping and temperature.", "While one sign of carrier conducts, the coefficient depends on how the relaxation time changes with energy, and not on its length. The second set of values has scattering in proportion to the density of states, which in doped crystals missed measurements by more, nearly always falling short, and sometimes had the wrong sign.", "The highest power factor is sought among the dopings of 10¹⁷ to 10²¹ per cm³ that give the coefficient the carriers' own sign, and leave the Fermi level within 0.5 eV of the gap.", "Doping only moves the Fermi level in the static crystal's bands, which is crude at 10²¹ per cm³. Phonon drag and polarons are left out, and whether the crystal can be so doped or so heated isn't calculated.", "The remaining notes are on the crystal's structure and ground state.", "The gap in r²SCAN is typically 20 to 30% too narrow, by our tests.", "With spin–orbit coupling a gap in r²SCAN is usually too narrow, so it needn't be nearer the real one than the gap without."], "structure": {"cell": {"a": 10.352, "b": 6.682, "c": 12.624, "beta": 106.59}, "sites": [["Pb", "4a", 0, 0.1479, 0], ["Pb", "4a", 0.0874, 0.3213, 0.3083], ["Pb", "4a", 0.2332, 0.2401, 0.6434], ["Pb", "4a", 0.3548, 0.1633, 0.9696], ["Ti", "4a", 0.3621, 0.2651, 0.2277], ["O", "4a", 0.0042, 0.3694, 0.8143], ["O", "4a", 0.073, 0.2791, 0.4838], ["O", "4a", 0.2187, 0.1066, 0.1679], ["O", "4a", 0.3084, 0.4192, 0.329], ["O", "4a", 0.3952, 0.4001, 0.1093], ["O", "4a", 0.3936, 0.1208, 0.5697]], "relaxed_in": "r²SCAN", "starting_structure": "a calculated one from the Alexandria database"}, "values": {"net_doping_per_cm3": [1e+18, 1e+19, 1e+20, 1e+21], "seebeck_coefficient_microvolt_per_K": {"300 K": [-566, -369, -183, -38], "600 K": [-648, -450, -254, -73], "900 K": [-688, -490, -292, -102]}, "seebeck_coefficient_with_scattering_by_density_of_states_microvolt_per_K": {"300 K": [-510, -314, -133, -10], "600 K": [-597, -399, -206, -37], "900 K": [-644, -446, -249, -66]}, "seebeck_coefficient_by_axis_microvolt_per_K": {"best conducting": {"300 K": [-568, -371, -185, -36], "600 K": [-649, -450, -255, -70], "900 K": [-687, -489, -292, -101]}, "second": {"300 K": [-568, -372, -185, -36], "600 K": [-648, -450, -254, -69], "900 K": [-686, -488, -290, -97]}, "third": {"300 K": [-554, -357, -171, -51], "600 K": [-646, -448, -254, -87], "900 K": [-693, -495, -299, -114]}}, "conductivity_over_relaxation_time_1e18_per_ohm_m_s": {"300 K": [0.025, 0.25, 2.4, 17], "600 K": [0.021, 0.21, 2.0, 15], "900 K": [0.017, 0.17, 1.6, 12]}, "conductivity_over_relaxation_time_by_axis_1e18_per_ohm_m_s": {"best conducting": {"300 K": [0.037, 0.37, 3.5, 26], "600 K": [0.031, 0.3, 3.0, 21], "900 K": [0.024, 0.24, 2.4, 18]}, "second": {"300 K": [0.026, 0.26, 2.5, 18], "600 K": [0.021, 0.21, 2.1, 15], "900 K": [0.017, 0.17, 1.6, 12]}, "third": {"300 K": [0.014, 0.14, 1.3, 8.4], "600 K": [0.011, 0.11, 1.0, 7.5], "900 K": [0.0086, 0.085, 0.83, 6.5]}}, "fermi_level_above_the_conduction_band_bottom_eV": {"300 K": [-0.11, -0.04, 0.03, 0.17], "600 K": [-0.27, -0.15, -0.03, 0.16], "900 K": [-0.46, -0.28, -0.1, 0.13]}, "conductivity_mass_in_electron_masses": {"300 K": [1.1, 1.1, 1.2, 1.6], "600 K": [1.4, 1.4, 1.4, 1.9], "900 K": [1.7, 1.7, 1.7, 2.3]}, "seebeck_mass_in_electron_masses": {"300 K": [1.8, 1.8, 1.8, 1.3], "600 K": [1.7, 1.7, 1.6, 1.3], "900 K": [1.5, 1.5, 1.5, 1.2]}, "highest_power_factor_over_relaxation_time_1e10_W_per_m_K2_s": {"300 K": 8.5, "600 K": 15, "900 K": 18}, "doping_at_that_power_factor_per_cm3": {"300 K": 2e+20, "600 K": 3e+20, "900 K": 4e+20}, "seebeck_coefficient_at_that_power_factor_microvolt_per_K": {"300 K": -145, "600 K": -176, "900 K": -186}, "gap_of_these_bands_eV": 2.52}, "ground_state": {"method": "r²SCAN", "program": "dft", "energy_above_hull_meV_per_atom": 101, "magnetic_order": "none"}, "notes_on_the_results": {"notes": ["The bands have a gap of 2.52 eV, against a gap of 2.78 eV without spin–orbit coupling.", "The sums count the calculated bands' states within 1.2 eV of the band edges, with BoltzTraP2's limit on the Fermi function's argument (fd._FD_XMAX) set to 60. For the second set, our script finds the mean squared velocity at each energy in bins of 0.005 meV, on up to eight randomly shifted k-meshes.", "BoltzTraP2 interpolated the bands from 1,838 k-points that symmetry leaves distinct, and misses further points near the edges by about 1 meV. The crystal's lattice planes lie up to 12.1 Å apart, so each k-point near a band edge was put on a line of 16 across the zone, at right angles to those planes. As a check, the sums were repeated with lines of half as many, and with a Fourier series that is smoother from one line to the next, each time with other random shifts. That changes the given tables of Seebeck coefficients and conductivities by 1% or less, with a coefficient's size taken as at least 86 μV/K and at most 500."]}, "run_times": {"this_property": ["r²SCAN+SOC single point with band energies, 3 runs (22 atoms, 24 k-points): from 43 s (bands at 24 k-points) to 2.4 min (bands at 157 k-points) on 16 vCPUs (AMD EPYC), summing to 3.9 min.", "r²SCAN+SOC single point with band energies, 9 runs (22 atoms, 24 k-points): from 4.6 min to 16 min (both of those: bands at 185 k-points) on 16 vCPUs (Intel Xeon), summing to 89 min.", "BoltzTraP2, band interpolation and Boltzmann transport, 3 runs (22 atoms, 26 bands): from 32 s to 55 s (both of those: 1,838 irreducible k-points) on 4 vCPUs (AMD EPYC), summing to 2.1 min.", "Together these used 25 vCPU-hours."]}}